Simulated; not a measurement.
{"formula": "CaV3O5", "space_group": "P2_1/m", "property": "band gap", "method": {"name": "HSE06, without phonons or spin–orbit coupling", "program": "dft", "known_error": "In our tests on seven magnetic oxides of Ti or V, HSE06's gap was 0.9 to 2.2 eV wider than the measured one."}, "notes": ["Whether the gap is direct is judged in the zone of the magnetic cell, which is twice as large as the crystal's primitive cell and folds its bands.", "HSE06 can hold up moments and open a false gap in a compound that is really a metal, as many with one d electron or a mixed valence are.", "The remaining notes are on the crystal's structure and ground state.", "r²SCAN+U can choose the wrong magnetic order, or give one to a crystal that really has none.", "With a U, an order of the d orbitals can distort a crystal far more than it really does."], "values": {"band_gap_eV": 1.37, "gap_type": "direct", "least_direct_gap_eV": 1.37, "sizes_of_the_largest_moments_within_atomic_spheres_μB": {"V": 2.06}}, "structure": {"cell": {"a": 3.021, "b": 12.601, "c": 5.171, "beta": 105.33}, "sites": [["Ca", "2e", 0.4722, 0.25, 0.9639], ["V", "2a", 0, 0, 0], ["V", "4f", 0.2716, 0.6089, 0.539], ["O", "2e", 0.8116, 0.25, 0.619], ["O", "4f", 0.0904, 0.1408, 0.2037], ["O", "4f", 0.3643, 0.0485, 0.7135]], "relaxed_in": "r²SCAN+U (U = 1 eV on V)", "starting_structure": "a calculated one from the Open Quantum Materials Database"}, "ground_state": {"method": "r²SCAN+U", "program": "dft", "energy_above_hull_meV_per_atom": 16, "band_gap_eV": 0.41, "magnetic_order": "antiferromagnetic"}, "notes_on_the_results": {"notes": ["The remaining notes are on the crystal's structure and ground state.", "The crystal's relaxation began in space group Cmcm with 18 atoms in the primitive cell, and didn't keep that symmetry."]}, "run_times": {"this_property": ["HSE06 single point with band energies (36 atoms, 20 k-points, bands at 9 k-points, spin-polarised): 2.1 min on 16 vCPUs (AMD EPYC)."]}}